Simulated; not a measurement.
{"formula": "RbLi2Ga2(BO3)3", "space_group": "P2/c", "property": "band gap", "method": {"name": "HSE06, without phonons or spin–orbit coupling, but for the values that name the coupling", "program": "dft"}, "notes": ["Coordinates of k are in the reciprocal axes of the conventional cell."], "structure": {"cell": {"a": 6.277, "b": 4.957, "c": 12.746, "beta": 91.27}, "sites": [["Rb", "2e", 0, 0.2066, 0.25], ["Li", "4g", 0.4962, 0.1713, 0.3656], ["Ga", "4g", 0.2348, 0.3166, 0.5643], ["B", "2f", 0.5, 0.6658, 0.25], ["B", "4g", 0.195, 0.184, 0.9587], ["O", "2f", 0.5, 0.3971, 0.25], ["O", "4g", 0.0447, 0.3007, 0.8938], ["O", "4g", 0.242, 0.0883, 0.4495], ["O", "4g", 0.3022, 0.331, 0.0349], ["O", "4g", 0.4007, 0.179, 0.6712]], "relaxed_in": "r²SCAN", "starting_structure": "a measured one from the Crystallography Open Database"}, "values": {"band_gap_eV": 5.82, "gap_type": "indirect", "valence_top_at": "zone-boundary point k = (0.5, 0.5, 0)", "conduction_bottom_at": "Γ", "least_direct_gap_eV": 5.93, "least_direct_gap_at": "Γ", "band_gap_with_spin_orbit_eV": 5.82}, "ground_state": {"method": "r²SCAN", "program": "dft", "energy_above_hull_meV_per_atom": 4, "band_gap_eV": 4.59, "magnetic_order": "none"}, "notes_on_the_results": {"notes": ["Spin–orbit coupling doesn't change the gap in r²SCAN on this structure, and so is taken not to change HSE06's."], "on_the_method": {"known_error": "In our tests on crystals other than halides to which it gave 4 to 6 eV, HSE06 missed 14 measured band gaps by 0.4 eV on average, nearly always too narrow, and 28 edges of absorption by as much, either way."}}, "run_times": {"this_property": ["HSE06 single point with band energies (34 atoms, 18 k-points, bands at 7 k-points): 47 s on 16 vCPUs (AMD EPYC).", "r²SCAN+SOC single point with band energies (34 atoms, 24 k-points, with a search for the band edges over many further k-points): 20 s on 16 vCPUs (AMD EPYC).", "Together these used 18 vCPU-minutes.", "Of these, the runs added for a study of the band edges with spin–orbit coupling (methods run: r²SCAN+SOC) used 5.3 vCPU-minutes.", "A calculation may also rest on runs that weren't added for it."]}}